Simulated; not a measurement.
{"formula": "Sr2ScHfO6", "space_group": "C2/m", "property": "band gap", "method": {"name": "HSE06, without phonons or spin–orbit coupling", "program": "dft", "known_error": "In our tests HSE06 and r²SCAN disagreed on which magnets are half-metals, as on Co₂MnSi and Co₂FeSi, and we have no test of one spin's gap against measurement."}, "notes": ["HSE06 exaggerates a metal's splitting of the spins, and can make a half-metal of one that really has no such gap, or no moments.", "The calculation keeps the crystal's symmetry, so it could miss a gap that needs orbitals or charges to order, or atoms to pair.", "The remaining notes are on the crystal's structure and ground state.", "r²SCAN can give a metal moments that are too large, or that the real one lacks, and can choose the wrong order."], "caution": "The crystal's structure or ground state is in some doubt; see the notes after the results.", "values": {"band_gap_eV": 0.0, "gap_of_one_spin_eV": 6.19, "sizes_of_the_largest_moments_within_atomic_spheres_μB": {"O": 0.22}}, "structure": {"cell": {"a": 10.007, "b": 5.782, "c": 5.815, "beta": 125.44}, "sites": [["Sr", "4i", 0.2502, 0, 0.7581], ["Sc", "2a", 0, 0, 0], ["Hf", "2d", 0, 0.5, 0.5], ["O", "4i", 0.2514, 0, 0.3249], ["O", "8j", 0.0397, 0.2509, 0.7882]], "relaxed_in": "r²SCAN", "starting_structure": "a calculated one from the Alexandria database"}, "ground_state": {"method": "r²SCAN", "program": "dft", "energy_above_hull_meV_per_atom": 84, "band_gap_eV": 0.0, "band_gap_with_spin_orbit_eV": 0.0, "magnetic_order": "ferromagnetic"}, "notes_on_the_results": {"notes": ["It is a half-metal in HSE06: the majority spin has a gap of 6.19 eV, with the Fermi level about 0.4 eV above the gap's lower edge.", "In r²SCAN it is a half-metal too.", "The remaining notes are on the crystal's structure and ground state.", "The crystal's carriers and moments are those of holes in its anions' p bands. A functional without exact exchange spreads such holes too far, and so can a hybrid on the same symmetric structure. A real crystal would probably trap them, on single anions or in bonds between two, and not be a magnetic metal."]}, "run_times": {"this_property": ["HSE06 single point with band energies (10 atoms, 5×5×5 k-mesh, bands at 11 k-points, spin-polarised): 2.3 min on 16 vCPUs (AMD EPYC)."]}}